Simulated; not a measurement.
{"formula": "MnAu3Zn5", "space_group": "P6_3/mcm", "property": "electric field gradients and quadrupole couplings", "method": {"name": "r²SCAN", "program": "dft", "known_error": "These runs use the DFT code's usual PAW data, as the ground state did."}, "notes": ["The gradients are for atoms at rest. Vzz is the tensor's principal value of largest size. A coupling is the size of eQVzz/h, for the isotope's tabulated quadrupole moment Q (Stone, IAEA, INDC(NDS)-0833, 2021). A site's number counts its element's sites in the structure's order.", "Spin–orbit coupling is left out, which can move the gradients at and beside Au. In our tests it moved some heavy elements' by next to nothing, and Bi's in Bi₂Se₃ by over half.", "The remaining notes are on the crystal's structure and ground state.", "r²SCAN can give a metal moments that are too large, or that the real one lacks, and can choose the wrong order."], "caution": "Some of these results are doubtful; see the notes after them.", "values": {"sites": {"Mn": {"Vzz_1e21_V_per_m2": -2.62, "asymmetry": 0.08, "isotope": "55Mn", "quadrupole_coupling_size_MHz": 20.9, "highest_NQR_line_MHz": 6.25}, "Au": {"Vzz_1e21_V_per_m2": -13.3, "asymmetry": 0.81, "Vzz_axis": "at right angles to c (towards a neighbouring Zn)", "isotope": "197Au", "quadrupole_coupling_size_MHz": 175, "highest_NQR_line_MHz": 96.7}, "Zn1": {"Vzz_1e21_V_per_m2": -1.33, "asymmetry": 0.04, "isotope": "67Zn", "quadrupole_coupling_size_MHz": 3.92, "highest_NQR_line_MHz": 1.18}, "Zn2": {"Vzz_1e21_V_per_m2": 3.57, "asymmetry": 0.95, "isotope": "67Zn", "quadrupole_coupling_size_MHz": 10.5, "highest_NQR_line_MHz": 2.81}}}, "structure": {"cell": {"a": 7.675, "c": 5.467}, "sites": [["Mn", "2b", 0, 0, 0], ["Au", "6g", 0.3422, 0, 0.25], ["Zn", "4d", "1/3", "2/3", 0], ["Zn", "6g", 0.6756, 0, 0.25]], "relaxed_in": "r²SCAN", "starting_structure": "a calculated one from the Alexandria database"}, "ground_state": {"method": "r²SCAN", "program": "dft", "energy_above_hull_meV_per_atom": 23, "magnetic_order": "antiferromagnetic"}, "notes_on_the_results": {"notes": ["By Löwdin's projections in the DFT code, Au's d orbitals hold 9.76 electrons, and dxy + dx²−y² − (dxz + dyz)/2 − dz² is +0.02, with z along the axis of Vzz. These counts move charge from anions to cations, so they compare only between sites with like neighbours, and to about 0.03 electron. A positive imbalance makes Vzz more positive, but uneven p orbitals, which aren't counted, often outweigh it.", "The gradient at Au is less sure than the known error says. Those of linear gold(I) were 11 to 38% too small, and those of square-planar gold(III) up to 1.9 mm/s off, most of all where the measured one is near zero.", "At Mn, Zn1 and Zn2, a coarser mesh of k-points may change the gradient by up to a quarter, or by 0.04 × 10²¹ V/m² where it is small.", "The gradients are those of the magnetic state, whose order, uneven filling of the orbitals or slight distortion can give a site a gradient or an asymmetry that the structure's symmetry forbids. Where it makes a site's atoms differ, the largest is given. Vzz runs from −13.3 to −12.8 at Au. An NQR line leaves out the hyperfine field of that order, which would split it.", "Where the asymmetry is near 1, Vzz's sign and axis say little."]}, "run_times": {"this_property": ["r²SCAN single point with electric field gradients (36 atoms, 180 k-points, spin-polarised): 3.0 min on 16 vCPUs (Intel Xeon).", "r²SCAN single point with electric field gradients on a coarser k-mesh as a check (36 atoms, 108 k-points, spin-polarised): 1.9 min on 16 vCPUs (Intel Xeon).", "r²SCAN single point (36 atoms, 168 k-points, spin-polarised): 80 s on 16 vCPUs (AMD EPYC).", "Together these used 1.7 vCPU-hours."]}}